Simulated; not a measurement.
{"formula": "Ni3Si", "space_group": "Pm-3m", "property": "relaxed structure and ground state", "method": {"name": "r²SCAN", "program": "dft", "in_general": "The crystal is relaxed with density functional theory in a plane-wave PAW code, using r²SCAN, a meta-GGA functional, with spin. DFT starts from a learned potential's guess (PET-MAD or PET-OMat) where that lies near the starting structure, and from the starting structure too where the guess goes far. A few collinear magnetic orders are tried wherever a moment survives, and the relaxation keeps the starting symmetry unless such an order lowers it. All this is at 0 K, for perfectly ordered crystals, without zero-point energy, spin–orbit coupling, a Hubbard U or long-range dispersion forces."}, "values": {"volume_Å3_per_atom": 10.4, "density_g_per_cm3": 8.15, "formation_energy_eV_per_atom": -0.437, "cohesive_energy_eV_per_atom": 5.09, "band_gap_eV": 0.0, "magnetic_order": "none"}, "structure": {"cell": {"a": 3.464}, "sites": [["Ni", "3c", 0, 0.5, 0.5], ["Si", "1a", 0, 0, 0]], "relaxed_in": "r²SCAN", "starting_structure": "a calculated one from the Materials Project", "before_relaxation": {"space_group": "Pm-3m", "cell": {"a": 3.464}, "sites": [["Ni", "3c", 0, 0.5, 0.5], ["Si", "1a", 0, 0, 0]]}}, "notes_on_the_results": {"notes": ["Relaxed Ni₃Si: space group Pm-3m, 4 atoms in the primitive cell, 10.40 Å³ per atom, 8.15 g/cm³", "Neighbours: Ni has 8 Ni at 2.45 Å and 4 Si at 2.45 Å [cuboctahedron]. Si has 12 Ni at 2.45 Å [cuboctahedron]. The shortest Si–Si distance is 3.46 Å.", "Formation energy: −0.437 eV per atom, from ferromagnetic fcc Ni (space group Fm-3m) and Si (space group Fd-3m).", "Magnetism: no moments. No lower state came from starting with parallel spins. The first, coarse run had moments, which died in the relaxation.", "Band gap (r²SCAN): none, so it is a metal. The density of states at the Fermi level, averaged over about 0.1 eV, is 0.51 per eV per atom."]}, "run_times": {"this_calculation": ["r²SCAN single point, 4 runs (4 atoms): from 2 s (686 k-points, light settings) to 8 s (686 k-points, spin-polarised, light settings) on 4 vCPUs (AMD EPYC), summing to 17 s.", "r²SCAN relaxation, 2 runs (4 atoms): 21 s (5,324 k-points, 4 steps) and 26 s (864 k-points, spin-polarised, 5 steps) on 4 vCPUs (AMD EPYC).", "r²SCAN single point with band energies (4 atoms, 11×11×11 k-mesh, bands at 190 k-points): 4 s on 4 vCPUs (AMD EPYC).", "Together these used 4.5 vCPU-minutes."]}}